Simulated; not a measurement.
{"formula": "Dy3CoAlS7", "space_group": "P6_3", "property": "lattice thermal conductivity", "of": {"temperature_K": 300}, "method": {"name": "harmonic phonons by finite displacements in r²SCAN", "program": "Our DFT code for the forces and phonopy 4.13 for the interpolation, with our own scripts for the force constants and sums"}, "notes": ["Its magnetic state has less symmetry than its space group, as has any distortion that comes with it, which can split modes, and where it makes two kinds of one named point, the softer is listed.", "Our tests of these vibrations against measurement had no crystal with a partly filled 4f shell in the core.", "The remaining notes are on the crystal's structure and ground state.", "Dy is calculated as trivalent, with its 4f electrons held in the core, so their moment and levels are left out. Its PAW file is pslibrary's, regenerated with an added f projector that was set by agreement with VASP.", "r²SCAN can choose the wrong magnetic order, or give one to a crystal that really has none."], "caution": "Some of these results are doubtful; see the notes after them.", "values": {"conductivity_W_per_m_K": null}, "structure": {"cell": {"a": 9.568, "c": 6.14}, "sites": [["Dy", "6c", 0.1558, 0.3776, 0], ["Co", "2a", 0, 0, 0.3279], ["Al", "2b", "1/3", "2/3", 0.4256], ["S", "2b", "1/3", "2/3", 0.7885], ["S", "6c", 0.0902, 0.5683, 0.2709], ["S", "6c", 0.1026, 0.2358, 0.5924]], "relaxed_in": "r²SCAN", "starting_structure": "a calculated one from the Materials Project"}, "ground_state": {"method": "r²SCAN", "program": "our DFT code", "energy_above_hull_meV_per_atom": 27, "magnetic_order_without_4f_moments": "antiferromagnetic", "kind_of_order_is_decided_in_this_method": false}, "notes_on_the_results": {"notes": ["No conductivity was calculated, since the Boltzmann equation needs every phonon to be real.", "Harmonic force constants are symmetric, but those from this crystal's frozen waves depart from that by up to 1.2 eV/Å², where under 0.01 is usual. So the waves' forces are unsound, perhaps because the electrons didn't keep one state as the atoms moved, and they don't show whether the crystal would distort. None of the spectrum's numbers counts as a value.", "There are imaginary modes at 4 of the 8 wavevectors that were calculated. The lowest calculated mode is 370i cm⁻¹ at Γ. It has 42% of its kinetic energy on S, 42% on Co and 14% on Dy. Co moves furthest.", "In a magnet with a gap, an imaginary mode of over half the spectrum's highest frequency may mean that the electrons' calculated state is itself unstable, or nearly so, to another order of charges or orbitals. Its size may then be far off, and it needn't show that the real crystal distorts.", "The remaining notes are on the crystal's structure and ground state.", "In its magnetic order, a distortion shifts atoms by up to 0.02 Å, which is averaged out in the structure that is given.", "Without a U, the gap in r²SCAN of a compound with moments on an open d shell can be several times too narrow."], "on_the_method": {"known_error": "This calculation's forces are unsound, so the errors that the method had in our tests don't apply to it."}}, "run_times": {"this_property": ["Our DFT code, r²SCAN single point, 325 runs (spin-polarised): from 4.4 min (48 atoms, 64 k-points) to 26 min (96 atoms, 32 k-points) on 16 vCPUs (AMD EPYC), summing to 71 h.", "Our DFT code, PBEsol+U single point, 4 runs (48 atoms, spin-polarised): from 3.0 min (48 k-points) to 6.9 min (12 k-points) on 16 vCPUs (AMD EPYC), summing to 19 min.", "Our DFT code, PBEsol+U search for the lowest filling of the orbitals (48 atoms, 4 k-points, spin-polarised, light settings): 3.2 min on 16 vCPUs (AMD EPYC).", "Our DFT code, PBEsol+U relaxation, 2 runs (48 atoms, spin-polarised): 3.8 min (24 k-points, 2 steps) and 7.1 min (12 k-points, 9 steps) on 16 vCPUs (AMD EPYC).", "Our DFT code, PBEsol+U single point with band energies, 2 runs (48 atoms, 48 k-points, spin-polarised): 4.1 min (bands at 26 k-points) and 9.1 min (bands at 56 k-points) on 16 vCPUs (AMD EPYC).", "Our DFT code, PBEsol+U DFPT permittivity and Born charges with their ground state (48 atoms, 30 k-points, 288-point k-mesh for the field's response in a reduced basis, spin-polarised): 20 min on 32 vCPUs (AMD EPYC).", "phonopy, phonon spectrum and thermal properties from given force constants (24 atoms): 16 s on 4 vCPUs (Intel Xeon).", "phonopy, phonon density of states from given force constants (24 atoms): 4 s on 4 vCPUs (Intel Xeon).", "Together these used 1162 vCPU-hours."]}}